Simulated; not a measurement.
{"pair": "Rh–Pd", "atomic_numbers": [45, 46], "series": ["Short-range repulsion between Rh and another atom", "Short-range repulsion between Pd and another atom"], "about": "The energy of two neutral atoms as they're pushed together, over that of the separate atoms in the same method. It sets how an ion scatters and slows in plasma etching, sputtering and implantation. Each value is that of the lowest electronic state found with the nuclei at rest. A real collision can be too fast to stay in that state, and can eject electrons, and in a solid the neighbours change the last few eV.", "method": "All-electron calculations in PySCF, spin-unrestricted, with scalar relativity (spin-free X2C), Gaussian nuclei, density fitting and no spin–orbit coupling. The basis is Dyall's uncontracted all-electron triple-zeta one, to which we added even-tempered diffuse functions, and d and f functions in its gaps. It has no counterpoise correction. Of the functionals, r²SCAN is the main one, and only ωB97M-V has a term for dispersion.", "search": "At each distance r²SCAN searched the spins and the numbers of filled σ, π, δ and φ orbitals, in the like double-zeta basis, with real orbitals and the symmetry C2v. It moved one electron at a time, tried the neighbouring distances' configurations and orbitals, and tried opposite spins on the two atoms. The other methods ranked up to twelve of its configurations within 2 eV of its lowest, in that basis. Its own lowest few and each of theirs were then run in the triple-zeta basis, where each method gives its lowest. They all start from r²SCAN's orbitals, so they can miss a state that it puts higher or lacks, as where Hartree–Fock would part the two spins further, or slide into another of the same symmetry. No solution's stability was tested, so one may be a saddle point, and too high. For each free atom, up to eight within 2 eV were run in every method. A d-block atom was also run from every high-spin filling of its s and d orbitals, and of their hybrids. Under about 100 eV, Hartree–Fock then made a like search of its own for the pair, and gives the lower of its two results. MP2 and CCSD(T) weren't run on that search's states.", "correlated_methods": "CCSD(T) is unrestricted MP2 in the triple-zeta basis, plus the difference between CCSD(T) and MP2 in the double-zeta one, without its highest empty orbitals. For the pair it's the lowest over the configurations that are lowest in r²SCAN, ωB97M-V or MP2. A run with an amplitude over 0.6 has broken down, and isn't counted, for the pair or for an atom. CCSD(T) also needs the same Hartree–Fock determinant in both bases. So under 100 eV it isn't given where a jump in the difference between their MP2 correlation energies suggests otherwise, as at about 0.2% of points. MP2 and CCSD(T) correlate the outer 35 of the 91 electrons, and are given only at distances where a gap still lies between those and the rest. In MP2 tests of four heavy pairs that freeze shallow shells, that raised the repulsion by up to 4% at 20 to 110 eV, and by up to 16% at a few eV.", "formulas": "ZBL, Kr–C and Molière aren't calculations of this pair. They're the general screened Coulomb formulas that simulators of sputtering and implantation use, with the last two on Firsov's screening length, as in SDTrimSP's manual (Mutzke et al., report IPP 2019-02).", "numerical_checks": "A sample of 89 pairs was searched again, about twice as widely. Atoms with open d shells are the hardest to search, and there is one such atom in 39 of those pairs, and two in 14. Of the sample's 1845 distances, the second search was over 0.05 eV lower at 5 (at worst by 0.08 eV, for Mg–La at 2.2 Å, or 4% of its energy of 2.11 eV), and the first at 4 (at worst by 0.12 eV, for Br–Zr at 2 Å, or 7.1% of its energy of -1.67 eV). At 24 test geometries of 12 pairs, a much finer grid, exact integrals on the same density, and dropping fewer nearly dependent functions each moved r²SCAN's repulsion by at most 0.004 eV, and at most 0.7%.", "lab_check": "This sort of pair hasn't been checked against measurements, which we have only for pairs of noble gases. Pairs of noble gases missed our check against 26 curves of 14 pairs, which were fitted to the scattering of fast beams between 1954 and 1974, and mostly come from one review (Leonas, Sov. Phys. Usp. 15, 266 (1973)). At the middles of those curves, from 0.4 to 78 eV, r²SCAN's closest approach is off by a mean 5.4% (the mark was 5%, the signed mean is +3.7% and the worst 13%), CCSD(T)'s by 5.4% and the ZBL formula's by 9.7%. In its changes between pairs, of a mean 0.61 Å, r²SCAN is off by 21% (the mark was a third), with the right sign in 219 of the 222 over 0.1 Å.", "doubts": ["Some of these results are doubtful; see the notes after them."], "free_atoms_in_r²SCAN": {"Rh": {"spin": 3, "highest_filled_level_eV": -4.94}, "Pd": {"spin": 0, "highest_filled_level_eV": -4.03, "spin_in_other_methods": {"Hartree–Fock": 2}}}, "energies_eV": [{"distance_Å": 0.35, "r²SCAN": 8240.7, "LDA": 8216.9, "PBE0": 8236.2, "ωB97M-V": 8241.7, "Hartree–Fock": 8257.9, "ZBL": 8235.5, "Kr–C": 7743.7, "Molière": 8661.4}, {"distance_Å": 0.4, "r²SCAN": 5642.7, "LDA": 5623.7, "PBE0": 5638.7, "ωB97M-V": 5642.8, "Hartree–Fock": 5653.3, "MP2": 5650.1, "CCSD(T)": 5650.4, "ZBL": 5696.5, "Kr–C": 5330.3, "Molière": 6232.0}, {"distance_Å": 0.45, "r²SCAN": 4020.5, "LDA": 4005.4, "PBE0": 4018.1, "ωB97M-V": 4021.4, "Hartree–Fock": 4029.4, "MP2": 4026.6, "CCSD(T)": 4026.6, "ZBL": 4050.9, "Kr–C": 3766.2, "Molière": 4582.0}, {"distance_Å": 0.5, "r²SCAN": 2962.9, "LDA": 2950.9, "PBE0": 2961.7, "ωB97M-V": 2964.5, "Hartree–Fock": 2971.4, "MP2": 2967.2, "CCSD(T)": 2967.0, "ZBL": 2946.1, "Kr–C": 2719.2, "Molière": 3422.8}, {"distance_Å": 0.6, "r²SCAN": 1690.4, "LDA": 1680.8, "PBE0": 1689.3, "ωB97M-V": 1691.6, "Hartree–Fock": 1697.9, "MP2": 1693.6, "CCSD(T)": 1694.3, "ZBL": 1642.1, "Kr–C": 1493.0, "Molière": 1975.4}, {"distance_Å": 0.7, "r²SCAN": 975.0, "LDA": 967.8, "PBE0": 974.0, "ωB97M-V": 976.0, "Hartree–Fock": 980.2, "MP2": 976.8, "CCSD(T)": 977.5, "ZBL": 964.7, "Kr–C": 864.4, "Molière": 1176.1}, {"distance_Å": 0.8, "r²SCAN": 559.5, "LDA": 554.4, "PBE0": 558.9, "ωB97M-V": 560.4, "Hartree–Fock": 562.6, "MP2": 560.3, "CCSD(T)": 560.9, "ZBL": 589.4, "Kr–C": 520.2, "Molière": 715.6}, {"distance_Å": 0.9, "r²SCAN": 330.1, "LDA": 326.4, "PBE0": 329.8, "ωB97M-V": 331.0, "Hartree–Fock": 332.3, "MP2": 330.3, "CCSD(T)": 330.8, "ZBL": 371.3, "Kr–C": 322.0, "Molière": 442.4}, {"distance_Å": 1.0, "r²SCAN": 200.9, "LDA": 198.0, "PBE0": 200.8, "ωB97M-V": 201.8, "Hartree–Fock": 202.9, "MP2": 200.6, "CCSD(T)": 201.2, "ZBL": 240.0, "Kr–C": 203.6, "Molière": 277.0}, {"distance_Å": 1.1, "r²SCAN": 125.4, "LDA": 122.8, "PBE0": 125.5, "ωB97M-V": 126.3, "Hartree–Fock": 127.8, "MP2": 124.7, "CCSD(T)": 125.5, "ZBL": 158.6, "Kr–C": 130.8, "Molière": 175.2}, {"distance_Å": 1.2, "r²SCAN": 79.34, "LDA": 76.8, "PBE0": 79.66, "ωB97M-V": 80.37, "Hartree–Fock": 82.82, "MP2": 78.43, "CCSD(T)": 79.67, "ZBL": 106.9, "Kr–C": 85.02, "Molière": 111.7}, {"distance_Å": 1.3, "r²SCAN": 49.28, "LDA": 47.02, "PBE0": 49.85, "ωB97M-V": 50.63, "Hartree–Fock": 53.51, "MP2": 48.6, "CCSD(T)": 49.81, "ZBL": 73.38, "Kr–C": 55.81, "Molière": 71.73}, {"distance_Å": 1.4, "r²SCAN": 30.17, "LDA": 28.02, "PBE0": 30.85, "ωB97M-V": 31.59, "Hartree–Fock": 34.66, "MP2": 29.36, "CCSD(T)": 30.67, "ZBL": 51.2, "Kr–C": 36.91, "Molière": 46.34}, {"distance_Å": 1.5, "r²SCAN": 18.11, "LDA": 16.04, "PBE0": 18.9, "ωB97M-V": 19.63, "Hartree–Fock": 22.98, "MP2": 17.27, "CCSD(T)": 18.63, "ZBL": 36.27, "Kr–C": 24.56, "Molière": 30.09}, {"distance_Å": 1.6, "r²SCAN": 10.4, "LDA": 8.402, "PBE0": 11.17, "ωB97M-V": 11.83, "Hartree–Fock": 15.3, "MP2": 9.437, "CCSD(T)": 10.86, "ZBL": 26.04, "Kr–C": 16.43, "Molière": 19.62}, {"distance_Å": 1.8, "r²SCAN": 2.251, "LDA": 0.448, "PBE0": 2.939, "ωB97M-V": 3.532, "Hartree–Fock": 6.655, "MP2": 2.01, "CCSD(T)": 2.583, "ZBL": 13.92, "Kr–C": 7.444, "Molière": 8.441}, {"distance_Å": 2.0, "r²SCAN": -0.764, "LDA": -2.381, "PBE0": -0.061, "ωB97M-V": 0.474, "Hartree–Fock": 3.047, "MP2": -0.429, "CCSD(T)": -0.445, "ZBL": 7.733, "Kr–C": 3.418, "Molière": 3.676}, {"distance_Å": 2.2, "r²SCAN": -1.608, "LDA": -3.027, "PBE0": -0.872, "ωB97M-V": -0.464, "Hartree–Fock": 1.102, "MP2": -0.739, "CCSD(T)": -1.02, "ZBL": 4.43, "Kr–C": 1.585, "Molière": 1.618}], "closest_approach": {"about": "The turning point of a head-on collision with that energy in the centre-of-mass frame, by interpolating each method's energies.", "values": [{"energy_eV": 1, "distance_Å": {"r²SCAN": 1.859, "LDA": 1.776, "PBE0": 1.899, "ωB97M-V": 1.945, "MP2": 1.852, "CCSD(T)": 1.872, "ZBL": 2.774, "Kr–C": 2.321, "Molière": 2.318}, "formulas'_errors_in_%_of_r²SCAN's_distance": {"ZBL": 49.2, "Kr–C": 24.9, "Molière": 24.7}, "of_the_methods_but_Hartree–Fock": {"spread_in_%_of_r²SCAN's_distance": 9.0, "against_ZBL": "all stop the atoms closer together"}}, {"energy_eV": 3, "distance_Å": {"r²SCAN": 1.77, "LDA": 1.711, "PBE0": 1.797, "ωB97M-V": 1.823, "Hartree–Fock": 2.004, "MP2": 1.757, "CCSD(T)": 1.783, "ZBL": 2.345, "Kr–C": 2.034, "Molière": 2.049}, "formulas'_errors_in_%_of_r²SCAN's_distance": {"ZBL": 32.5, "Kr–C": 14.9, "Molière": 15.8}, "of_the_methods_but_Hartree–Fock": {"spread_in_%_of_r²SCAN's_distance": 6.3, "against_ZBL": "all stop the atoms closer together"}}, {"energy_eV": 10, "distance_Å": {"r²SCAN": 1.607, "LDA": 1.575, "PBE0": 1.619, "ωB97M-V": 1.631, "Hartree–Fock": 1.701, "MP2": 1.591, "CCSD(T)": 1.614, "ZBL": 1.911, "Kr–C": 1.725, "Molière": 1.76}, "formulas'_errors_in_%_of_r²SCAN's_distance": {"ZBL": 19.0, "Kr–C": 7.4, "Molière": 9.5}, "of_the_methods_but_Hartree–Fock": {"spread_in_%_of_r²SCAN's_distance": 3.5, "against_ZBL": "all stop the atoms closer together"}}, {"energy_eV": 30, "distance_Å": {"r²SCAN": 1.401, "LDA": 1.387, "PBE0": 1.406, "ωB97M-V": 1.411, "Hartree–Fock": 1.435, "MP2": 1.396, "CCSD(T)": 1.404, "ZBL": 1.557, "Kr–C": 1.451, "Molière": 1.501}, "formulas'_errors_in_%_of_r²SCAN's_distance": {"ZBL": 11.1, "Kr–C": 3.5, "Molière": 7.1}, "of_the_methods_but_Hartree–Fock": {"spread_in_%_of_r²SCAN's_distance": 1.7, "against_ZBL": "all stop the atoms closer together"}}, {"energy_eV": 100, "distance_Å": {"r²SCAN": 1.149, "LDA": 1.144, "PBE0": 1.15, "ωB97M-V": 1.152, "Hartree–Fock": 1.156, "MP2": 1.148, "CCSD(T)": 1.15, "ZBL": 1.217, "Kr–C": 1.162, "Molière": 1.225}, "formulas'_errors_in_%_of_r²SCAN's_distance": {"ZBL": 5.9, "Kr–C": 1.1, "Molière": 6.6}, "of_the_methods_but_Hartree–Fock": {"spread_in_%_of_r²SCAN's_distance": 0.7, "against_ZBL": "all stop the atoms closer together"}}, {"energy_eV": 300, "distance_Å": {"r²SCAN": 0.919, "LDA": 0.917, "PBE0": 0.919, "ωB97M-V": 0.919, "Hartree–Fock": 0.92, "MP2": 0.919, "CCSD(T)": 0.919, "ZBL": 0.948, "Kr–C": 0.915, "Molière": 0.983}, "formulas'_errors_in_%_of_r²SCAN's_distance": {"ZBL": 3.2, "Kr–C": -0.4, "Molière": 7.0}, "of_the_methods_but_Hartree–Fock": {"spread_in_%_of_r²SCAN's_distance": 0.3, "against_ZBL": "all stop the atoms closer together"}}, {"energy_eV": 1000, "distance_Å": {"r²SCAN": 0.695, "LDA": 0.694, "PBE0": 0.695, "ωB97M-V": 0.696, "Hartree–Fock": 0.696, "MP2": 0.696, "CCSD(T)": 0.696, "ZBL": 0.693, "Kr–C": 0.673, "Molière": 0.732}, "formulas'_errors_in_%_of_r²SCAN's_distance": {"ZBL": -0.3, "Kr–C": -3.3, "Molière": 5.3}, "of_the_methods_but_Hartree–Fock": {"spread_in_%_of_r²SCAN's_distance": 0.3, "against_ZBL": "all stop the atoms farther apart"}}, {"energy_eV": 3000, "distance_Å": {"r²SCAN": 0.4979, "LDA": 0.4972, "PBE0": 0.4978, "ωB97M-V": 0.498, "Hartree–Fock": 0.4984, "MP2": 0.4982, "CCSD(T)": 0.4981, "ZBL": 0.4971, "Kr–C": 0.4846, "Molière": 0.523}, "formulas'_errors_in_%_of_r²SCAN's_distance": {"ZBL": -0.2, "Kr–C": -2.7, "Molière": 5.1}, "of_the_methods_but_Hartree–Fock": {"spread_in_%_of_r²SCAN's_distance": 0.2, "against_ZBL": "all stop the atoms farther apart"}}]}, "momentum_transfer_cross_section": {"about": "The classical scattering integral of 1 − cos θ over the impact area, at that energy in the centre-of-mass frame, by our own quadrature. A calculated curve counts only where it's positive, so the pair's attraction is left out. The nuclear stopping is the energy that the moving atom loses to one at rest, integrated over the impact area, and so is that area times half its loss in a head-on collision. It's for the elements' mean masses, and leaves out electronic stopping.", "values": [{"energy_eV": 100, "area_Å²": {"r²SCAN": 4.74, "LDA": 4.69, "PBE0": 4.74, "ωB97M-V": 4.76, "MP2": 4.72, "CCSD(T)": 4.75, "ZBL": 5.39, "Kr–C": 4.85, "Molière": 5.32}, "formulas'_errors_in_%_of_r²SCAN's_area": {"ZBL": 13.8, "Kr–C": 2.5, "Molière": 12.3}, "nuclear_stopping": {"Rh on Pd": {"energy_in_the_laboratory_eV": 197, "eV_Å²": {"r²SCAN": 466.0, "ZBL": 530.0}}, "Pd on Rh": {"energy_in_the_laboratory_eV": 203, "eV_Å²": {"r²SCAN": 482.0, "ZBL": 548.0}}}}, {"energy_eV": 300, "area_Å²": {"r²SCAN": 3.1, "LDA": 3.08, "PBE0": 3.09, "ωB97M-V": 3.1, "MP2": 3.1, "CCSD(T)": 3.1, "ZBL": 3.34, "Kr–C": 3.1, "Molière": 3.52}, "formulas'_errors_in_%_of_r²SCAN's_area": {"ZBL": 7.8, "Kr–C": 0.0, "Molière": 13.7}, "nuclear_stopping": {"Rh on Pd": {"energy_in_the_laboratory_eV": 590, "eV_Å²": {"r²SCAN": 914.0, "ZBL": 985.0}}, "Pd on Rh": {"energy_in_the_laboratory_eV": 610, "eV_Å²": {"r²SCAN": 945.0, "ZBL": 1020.0}}}}, {"energy_eV": 1000, "area_Å²": {"r²SCAN": 1.82, "LDA": 1.81, "PBE0": 1.81, "ωB97M-V": 1.82, "MP2": 1.82, "CCSD(T)": 1.82, "ZBL": 1.85, "Kr–C": 1.74, "Molière": 2.04}, "formulas'_errors_in_%_of_r²SCAN's_area": {"ZBL": 1.6, "Kr–C": -4.4, "Molière": 12.6}, "nuclear_stopping": {"Rh on Pd": {"energy_in_the_laboratory_eV": 1967, "eV_Å²": {"r²SCAN": 1790.0, "ZBL": 1810.0}}, "Pd on Rh": {"energy_in_the_laboratory_eV": 2034, "eV_Å²": {"r²SCAN": 1850.0, "ZBL": 1880.0}}}}, {"energy_eV": 3000, "area_Å²": {"r²SCAN": 1.0, "LDA": 1.0, "PBE0": 1.0, "ωB97M-V": 1.0, "MP2": 1.01, "CCSD(T)": 1.01, "ZBL": 0.988, "Kr–C": 0.937, "Molière": 1.11}, "formulas'_errors_in_%_of_r²SCAN's_area": {"ZBL": -1.6, "Kr–C": -6.7, "Molière": 10.3}, "nuclear_stopping": {"Rh on Pd": {"energy_in_the_laboratory_eV": 5901, "eV_Å²": {"r²SCAN": 2960.0, "ZBL": 2910.0}}, "Pd on Rh": {"energy_in_the_laboratory_eV": 6102, "eV_Å²": {"r²SCAN": 3060.0, "ZBL": 3010.0}}}}]}, "electronic_states": {"about": "In r²SCAN. The screening is the energy as a share of the bare nuclei's repulsion. The spin is the excess of electrons with one spin over those with the other, or 2S. Where S² is well over S(S + 1), the determinant mixes several spin states, and its spin needn't be the true ground state's. Other methods' spins are given where their lowest configuration's differs. A dipole is positive if the second atom's end is. The next configuration's energy is over the lowest's, and is given only where one that was run lies within 1 eV. It has to differ in its numbers of σ, π, δ or φ electrons, or of doubly filled orbitals.", "values": [{"distance_Å": 0.35, "screening": 0.0968, "electrons": "35 σ, 38 π, 14 δ, 4 φ", "spin": 5, "S²": 8.76, "highest_filled_level_eV": -4.63, "dipole_D": -1.3, "next_configuration_eV": 0.62, "starts_tried": 19}, {"distance_Å": 0.4, "screening": 0.0757, "electrons": "36 σ, 38 π, 13 δ, 4 φ", "spin": 3, "S²": 3.78, "highest_filled_level_eV": -4.32, "dipole_D": -0.4, "starts_tried": 24}, {"distance_Å": 0.45, "screening": 0.0607, "electrons": "36 σ, 37 π, 15 δ, 3 φ", "spin": 5, "S²": 8.89, "highest_filled_level_eV": -4.37, "dipole_D": -0.66, "spin_in_other_methods": {"Hartree–Fock": 7}, "next_configuration_eV": 0.14, "starts_tried": 31}, {"distance_Å": 0.5, "screening": 0.0497, "electrons": "36 σ, 38 π, 16 δ, 1 φ", "S²": 2.19, "highest_filled_level_eV": -4.8, "dipole_D": -0.76, "spin_in_other_methods": {"Hartree–Fock": 7, "MP2": 3}, "next_configuration_eV": 0.17, "starts_tried": 28}, {"distance_Å": 0.6, "screening": 0.034, "electrons": "36 σ, 39 π, 16 δ", "S²": 1.28, "highest_filled_level_eV": -4.7, "dipole_D": -0.72, "spin_in_other_methods": {"Hartree–Fock": 3}, "next_configuration_eV": 0.47, "starts_tried": 21}, {"distance_Å": 0.7, "screening": 0.0229, "electrons": "37 σ, 38 π, 16 δ", "S²": 1.79, "highest_filled_level_eV": -4.6, "dipole_D": -0.3, "spin_in_other_methods": {"LDA": 3, "PBE0": 3, "ωB97M-V": 3, "Hartree–Fock": 3, "MP2": 3, "CCSD(T)": 3}, "next_configuration_eV": 0.32, "starts_tried": 21}, {"distance_Å": 0.8, "screening": 0.015, "electrons": "37 σ, 38 π, 16 δ", "S²": 1.8, "highest_filled_level_eV": -4.73, "dipole_D": -0.25, "spin_in_other_methods": {"LDA": 3, "PBE0": 3, "ωB97M-V": 3, "MP2": 3, "CCSD(T)": 3}, "next_configuration_eV": 0.72, "starts_tried": 13}, {"distance_Å": 0.9, "screening": 0.00997, "electrons": "37 σ, 38 π, 16 δ", "spin": 3, "S²": 3.76, "highest_filled_level_eV": -4.98, "dipole_D": -0.65, "starts_tried": 13}, {"screening": 0.00674, "electrons": "37 σ, 38 π, 16 δ", "spin": 3, "S²": 3.76, "highest_filled_level_eV": -5.21, "dipole_D": -0.71, "starts_tried": 15}, {"distance_Å": 1.1, "screening": 0.00463, "electrons": "37 σ, 38 π, 16 δ", "spin": 3, "S²": 3.76, "highest_filled_level_eV": -5.24, "dipole_D": -0.8, "next_configuration_eV": 0.76, "starts_tried": 16}, {"distance_Å": 1.2, "screening": 0.00319, "electrons": "37 σ, 38 π, 16 δ", "spin": 3, "S²": 3.76, "highest_filled_level_eV": -4.53, "dipole_D": -1.32, "next_configuration_eV": 0.68, "starts_tried": 17}, {"distance_Å": 1.3, "screening": 0.00215, "electrons": "37 σ, 38 π, 16 δ", "spin": 3, "S²": 3.77, "highest_filled_level_eV": -4.38, "dipole_D": -0.39, "next_configuration_eV": 0.96, "starts_tried": 15}, {"distance_Å": 1.4, "screening": 0.00142, "electrons": "37 σ, 38 π, 16 δ", "spin": 3, "S²": 3.77, "highest_filled_level_eV": -4.26, "dipole_D": -0.19, "next_configuration_eV": 0.79, "starts_tried": 15}, {"distance_Å": 1.5, "screening": 0.000911, "electrons": "37 σ, 38 π, 16 δ", "spin": 3, "S²": 3.77, "highest_filled_level_eV": -4.2, "dipole_D": -0.21, "next_configuration_eV": 0.35, "starts_tried": 17}, {"distance_Å": 1.6, "screening": 0.000558, "electrons": "37 σ, 38 π, 16 δ", "spin": 3, "S²": 3.76, "highest_filled_level_eV": -4.17, "dipole_D": -0.28, "next_configuration_eV": 0.18, "starts_tried": 19}, {"distance_Å": 1.8, "screening": 0.000136, "electrons": "37 σ, 38 π, 16 δ", "spin": 3, "S²": 3.77, "highest_filled_level_eV": -4.69, "dipole_D": -0.28, "next_configuration_eV": 0.37, "starts_tried": 21}, {"distance_Å": 2.0, "screening": -5.13e-05, "electrons": "37 σ, 38 π, 16 δ", "spin": 3, "S²": 3.78, "highest_filled_level_eV": -4.79, "dipole_D": -0.29, "next_configuration_eV": 0.26, "starts_tried": 20}, {"distance_Å": 2.2, "screening": -0.000119, "electrons": "37 σ, 39 π, 15 δ", "spin": 3, "S²": 3.79, "highest_filled_level_eV": -4.93, "dipole_D": -0.32, "next_configuration_eV": 0.05, "starts_tried": 24}]}, "convergence_with_the_basis": [{"distance_Å": 0.5, "r²SCAN_eV": {"double_zeta": 2989.3, "triple_zeta": 2962.9, "quadruple_zeta": 2953.3}, "triple_over_quadruple_in_%": 0.3}, {"distance_Å": 0.9, "r²SCAN_eV": {"double_zeta": 335.8, "triple_zeta": 330.1, "quadruple_zeta": 327.8}, "triple_over_quadruple_in_%": 0.7}, {"distance_Å": 1.4, "r²SCAN_eV": {"double_zeta": 31.12, "triple_zeta": 30.17, "quadruple_zeta": 30.07}, "triple_over_quadruple_in_%": 0.3}, {"distance_Å": 1.8, "r²SCAN_eV": {"double_zeta": 2.438, "triple_zeta": 2.251, "quadruple_zeta": 2.24}, "triple_over_quadruple_in_%": 0.5}], "against_VASP": {"about": "How close VASP's PAW files can come. These are other runs than those above: r²SCAN without spin and with Fermi smearing of 0.3 eV, for the pair and its atoms, so that both codes treat spin and occupations alike. The values are free energies. VASP had its PBE-made files, a cubic box of 11 Å and the stated cutoff. Its error is against PySCF with all electrons, and includes those of its frozen cores, its overlapping spheres, its cutoff and its box, and that of PySCF's basis. The box's reached 3.5% in tests with Cs, at 3 eV. VASP's error is given as a percentage only where the all-electron repulsion is over 3 eV. A null is a run that didn't converge or finish, as VASP's may not where its spheres overlap far.", "values": [{"distance_Å": 1.0, "all_electrons_eV": 201.1, "VASP_eV": {"Rh and Pd at 400 eV": 40.88, "Rh_pv and Pd_pv at 400 eV": 188.6, "Rh_sv_GW and Pd_sv_GW at 900 eV": 238.3}, "error_in_%": {"Rh and Pd at 400 eV": -79.7, "Rh_pv and Pd_pv at 400 eV": -6.2, "Rh_sv_GW and Pd_sv_GW at 900 eV": 18.5}}, {"distance_Å": 1.1, "all_electrons_eV": 125.5, "VASP_eV": {"Rh and Pd at 400 eV": 23.39, "Rh_pv and Pd_pv at 400 eV": 114.3, "Rh_sv_GW and Pd_sv_GW at 900 eV": 141.3}, "error_in_%": {"Rh and Pd at 400 eV": -81.4, "Rh_pv and Pd_pv at 400 eV": -8.9, "Rh_sv_GW and Pd_sv_GW at 900 eV": 12.6}}, {"distance_Å": 1.2, "all_electrons_eV": 79.18, "VASP_eV": {"Rh and Pd at 400 eV": 15.3, "Rh_pv and Pd_pv at 400 eV": 70.26, "Rh_sv_GW and Pd_sv_GW at 900 eV": 85.97}, "error_in_%": {"Rh and Pd at 400 eV": -80.7, "Rh_pv and Pd_pv at 400 eV": -11.3, "Rh_sv_GW and Pd_sv_GW at 900 eV": 8.6}}, {"distance_Å": 1.3, "all_electrons_eV": 49.44, "VASP_eV": {"Rh and Pd at 400 eV": 11.42, "Rh_pv and Pd_pv at 400 eV": 43.99, "Rh_sv_GW and Pd_sv_GW at 900 eV": 52.69}, "error_in_%": {"Rh and Pd at 400 eV": -76.9, "Rh_pv and Pd_pv at 400 eV": -11.0, "Rh_sv_GW and Pd_sv_GW at 900 eV": 6.6}}, {"distance_Å": 1.4, "all_electrons_eV": 30.27, "VASP_eV": {"Rh and Pd at 400 eV": 8.964, "Rh_pv and Pd_pv at 400 eV": 27.91, "Rh_sv_GW and Pd_sv_GW at 900 eV": 31.75}, "error_in_%": {"Rh and Pd at 400 eV": -70.4, "Rh_pv and Pd_pv at 400 eV": -7.8, "Rh_sv_GW and Pd_sv_GW at 900 eV": 4.9}}, {"distance_Å": 1.5, "all_electrons_eV": 17.99, "VASP_eV": {"Rh and Pd at 400 eV": 6.906, "Rh_pv and Pd_pv at 400 eV": 17.69, "Rh_sv_GW and Pd_sv_GW at 900 eV": 18.57}, "error_in_%": {"Rh and Pd at 400 eV": -61.6, "Rh_pv and Pd_pv at 400 eV": -1.7, "Rh_sv_GW and Pd_sv_GW at 900 eV": 3.2}}, {"distance_Å": 1.6, "all_electrons_eV": 10.18, "VASP_eV": {"Rh and Pd at 400 eV": 4.917, "Rh_pv and Pd_pv at 400 eV": 10.79, "Rh_sv_GW and Pd_sv_GW at 900 eV": 10.38}, "error_in_%": {"Rh and Pd at 400 eV": -51.7, "Rh_pv and Pd_pv at 400 eV": 6.0, "Rh_sv_GW and Pd_sv_GW at 900 eV": 2.0}}, {"distance_Å": 1.8, "all_electrons_eV": 2.177, "VASP_eV": {"Rh and Pd at 400 eV": 1.147, "Rh_pv and Pd_pv at 400 eV": 2.628, "Rh_sv_GW and Pd_sv_GW at 900 eV": 2.209}}, {"distance_Å": 2.0, "all_electrons_eV": -0.863, "VASP_eV": {"Rh and Pd at 400 eV": -1.129, "Rh_pv and Pd_pv at 400 eV": -0.778, "Rh_sv_GW and Pd_sv_GW at 900 eV": -0.857}}, {"distance_Å": 2.2, "all_electrons_eV": -1.863, "VASP_eV": {"Rh and Pd at 400 eV": -1.975, "Rh_pv and Pd_pv at 400 eV": -1.864, "Rh_sv_GW and Pd_sv_GW at 900 eV": -1.861}}, {"distance_Å": 2.4, "all_electrons_eV": -2.015, "VASP_eV": {"Rh and Pd at 400 eV": -2.091, "Rh_pv and Pd_pv at 400 eV": -2.029, "Rh_sv_GW and Pd_sv_GW at 900 eV": -2.014}}]}, "notes_on_the_results": {"doubts": ["At 0.45, 0.5, 1.5, 1.8, 2, 2.2 Å a coupled-cluster amplitude is over 0.25, so one determinant describes the pair poorly, and MP2 and CCSD(T) are less sure there."]}, "run_times": ["a free atom's levels in PySCF, in r²SCAN and then Hartree–Fock, to choose its frozen core, 2 runs (1 atoms): 4 to 23 s each on 16 vCPUs (AMD EPYC).", "all-electron runs of a free atom in PySCF: a search of its configurations in r²SCAN, and then LDA, PBE0, ωB97M-V, Hartree–Fock, MP2 and CCSD(T), 2 runs (1 atoms): 96 to 159 s each on 16 vCPUs (AMD EPYC, Intel Xeon).", "all-electron runs of the pair at each distance in PySCF: a search of its configurations in r²SCAN, and then LDA, PBE0, ωB97M-V, Hartree–Fock, MP2 and CCSD(T) (2 atoms): 12,157 s on 32 vCPUs (Intel Xeon).", "a search of the pair's configurations, in all-electron Hartree–Fock in PySCF (2 atoms): 3,789 s on 16 vCPUs (Intel Xeon).", "all-electron runs of a free atom in PySCF, from each high-spin filling of its s and d orbitals: r²SCAN, LDA, PBE0, ωB97M-V, Hartree–Fock, MP2 and CCSD(T), 2 runs (1 atoms): 70 to 159 s each on 16 vCPUs (AMD EPYC).", "all-electron r²SCAN single points without spin in PySCF, of the pair and its atoms (2 atoms): 244 s on 16 vCPUs (AMD EPYC)."]}